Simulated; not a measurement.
{"formula": "ZrTiPdAu", "space_group": "P4mm", "property": "magnetic ground state among collinear orders", "method": {"name": "r²SCAN", "program": "dft", "known_error": "On metals with no moment on V to Ni or in an f shell in our tests, it told rightly whether a magnet has a net moment or is an antiferromagnet in 4 of 7, gave moments to 7 of 18 that have no magnetic order, and made weak magnets' moments several times too large. Its competing phases and elements may have used any of our builds. Put on one zero, their energies agreed within 0.13 meV per atom in nine of ten, but about one magnetic run in fifty ended in another state."}, "notes": ["The moments are spins alone, and a site's is that within a sphere whose radius is about 0.4 of its atom's shortest bond.", "The values with spin–orbit coupling rest on a further run, with no atom moved and the spins started along c. All the others leave it out."], "caution": "Some of these results are doubtful; see the notes after them.", "structure": {"cell": {"a": 3.38, "c": 6.213}, "sites": [["Zr", "1a", 0, 0, 0], ["Ti", "1b", 0.5, 0.5, 0.2975], ["Pd", "1b", 0.5, 0.5, 0.7693], ["Au", "1a", 0, 0, 0.5083]], "relaxed_in": "r²SCAN", "starting_structure": "a calculated one from the Alexandria database"}, "values": {"magnetic_order": "antiferromagnetic", "kind_of_order_is_decided_in_this_method": false, "net_moment_μB_per_formula_unit": 0.0, "site_moments_μB": {"Ti": [0.36, -0.36]}, "with_spin_orbit": {"sizes_of_spin_moments_μB": {"Ti": 0.35}}, "without_it_on_the_same_k_points": {"sizes_of_spin_moments_μB": {"Ti": 0.38}}, "list_of_orders": [{"order": "the ground state's order (spins opposed in all of the Ti–Ti pairs at 3.38 Å and all at 6.21 Å)", "energy_meV_per_magnetic_atom": -1.3}, {"order": "spins opposed in all of the Ti–Ti pairs at 3.38 Å and none at 6.21 Å", "energy_meV_per_magnetic_atom": -0.7}, {"order": "no moments", "energy_meV_per_magnetic_atom": 0}]}, "ground_state": {"method": "r²SCAN", "program": "dft", "energy_above_hull_meV_per_atom": 81}, "notes_on_the_results": {"notes": ["By their coarse meshes of k-points, the list's energies can be several meV off.", "The magnetic order is undecided, since the lowest states are too close to rank with confidence. The values are for one of them. Spins are opposed in all of the Ti–Ti pairs at 3.38 Å and in none at 4.78 Å. The spins form alternating (111) layers, 2.2 Å apart. Only some starts reach its moments, and DFT often gives such a metal moments that the real one lacks, so this one's may not be real.", "This is the lowest state found from nine collinear starts. The list's distances and energies, per Ti, are from rougher runs with fewer k-points, on the structure relaxed from parallel spins. With the full k-points, and relaxed only where that promised a gain, this state lies 1.2 meV per Ti below the state without moments. Relaxing this order promised next to no gain, so its structure is the one to which the parallel start relaxed."]}}